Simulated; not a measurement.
{"formula": "Y3PdZn3", "space_group": "Imm2", "property": "plasma frequency and Fermi velocity", "method": {"name": "r²SCAN", "program": "The DFT code and BoltzTraP2 26.3.1", "known_error": "In our tests on 28 metals, its plasma frequencies missed the measured ones by 13% in the median and were mostly too high, most of all in the magnets Fe and FeSn, at 1.7 and 2.6 times the measured."}, "notes": ["BoltzTraP2 interpolated the bands from 591 irreducible k-points. The sums over the Fermi surface are at 300 K, without spin–orbit coupling. The plasma frequency is Drude's, unscreened. All electrons are taken to have one mean free path λ, which isn't calculated. Correlations that make electrons heavier are left out.", "These are the figures of the magnetic order that is given, and can change much with that order."], "caution": "The crystal's structure or ground state is in some doubt; see the notes after the results.", "structure": {"cell": {"a": 3.739, "b": 4.386, "c": 18.837}, "sites": [["Y", "2a", 0, 0, 0], ["Y", "2a", 0, 0, 0.3763], ["Y", "2b", 0, 0.5, 0.1803], ["Pd", "2b", 0, 0.5, 0.6187], ["Zn", "2a", 0, 0, 0.5436], ["Zn", "2a", 0, 0, 0.8241], ["Zn", "2b", 0, 0.5, 0.7529]], "relaxed_in": "r²SCAN", "starting_structure": "a calculated one from the Alexandria database"}, "values": {"plasma_frequency_eV": 3.14, "rms_fermi_velocity_1e5_m_per_s": 3.3, "resistivity_times_mean_free_path_1e-16_ohm_m2": 17.9, "lowest_plasma_frequency_eV": 2.01, "highest_plasma_frequency_eV": 3.85, "resistivity_times_mean_free_path_along_best_axis_1e-16_ohm_m2": 12.9, "resistivity_times_mean_free_path_along_worst_axis_1e-16_ohm_m2": 44.7, "spin_polarisation_of_current_percent": -6}, "ground_state": {"method": "r²SCAN", "program": "dft", "energy_above_hull_meV_per_atom": 52, "magnetic_order": "ferromagnetic", "kind_of_order_is_decided_in_this_method": false}, "notes_on_the_results": {"notes": ["The plasma frequency is 3.85 eV along a, 3.28 along b and 2.01 along c, with a root mean square of 3.14.", "The resistivity times λ is 12.9 × 10⁻¹⁶ Ω m² along a, 14.7 along b and 44.7 along c, with a harmonic mean of 17.9.", "The mean plasma frequency is 2.15 eV for the majority spin and 2.29 eV for the minority spin, which add in squares. In these sums the two spins have 0.42 and 0.35 states per eV and atom, with root-mean-square velocities of 3.06 and 3.57 × 10⁵ m/s. With one relaxation time, the current's spin polarisation is 6%, in favour of the minority spin.", "The remaining notes are on the crystal's structure and ground state.", "The magnetic order is undecided, since a rougher run with opposed spins, which are slight within the atomic spheres, ended near or below parallel spins and wasn't followed up. DFT often gives a metal weak moments that the real one lacks, so this one's may not be real."]}, "run_times": {"this_property": ["r²SCAN single point with band energies, 5 runs (7 atoms, 560 k-points, spin-polarised): from 27 s (bands at 93 k-points) to 58 s (bands at 320 k-points) on 16 vCPUs (AMD EPYC), summing to 3.6 min.", "BoltzTraP2, band interpolation and Boltzmann transport, 3 runs (7 atoms, 16 bands): from 6 s (272 irreducible k-points) to 8 s (591 irreducible k-points) on 4 vCPUs (AMD EPYC), summing to 21 s.", "Together these used 59 vCPU-minutes."]}}